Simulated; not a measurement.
{"formula": "Tl2CdSnSe4", "space_group": "I-42m", "property": "relaxed structure and ground state", "method": {"name": "MS2", "program": "VASP 6.6.1", "in_general": "The crystal is relaxed with density functional theory in VASP, a plane-wave PAW code, using MS2, a meta-GGA functional, with spin. DFT starts from a learned potential's guess (PET-MAD or PET-OMat) where that lies near the starting structure, and from the starting structure too where the guess goes far. A few collinear magnetic orders are tried wherever a moment survives, and the relaxation keeps the starting symmetry unless such an order lowers it. All this is at 0 K, for perfectly ordered crystals, without zero-point energy, spin–orbit coupling, a Hubbard U or long-range dispersion forces. VASP gives the energies, forces and stresses, and our own optimiser moves the atoms and the cell, with the stress corrected for the finite cutoff. In our tests, runs on one structure settled in states up to 0.17 eV per atom apart, and volumes were up to 8% too small.", "caveats": ["Spin–orbit coupling, which is left out, may narrow or close this gap. In our tests on 202 insulators with thallium, pooled over methods from PBE and r²SCAN to hybrids and G₀W₀, it took 0.15 eV off the gap in the median, and up to 1.0."]}, "values": {"volume_Å3_per_atom": 27.91, "density_g_per_cm3": 7.11, "formation_energy_eV_per_atom": -0.447, "band_gap_eV": 0.75, "least_direct_gap_eV": 0.75, "magnetic_order": "none"}, "structure": {"cell": {"a": 8.066, "c": 6.865}, "sites": [["Tl", "4c", 0, 0.5, 0], ["Cd", "2a", 0, 0, 0], ["Sn", "2b", 0, 0, 0.5], ["Se", "8i", 0.1736, 0.1736, 0.2646]], "relaxed_in": "MS2", "starting_structure": "a calculated one, made by putting other elements into a structure from the Materials Project or the Crystallography Open Database and relaxing it with the learned potential PET-OMat", "before_relaxation": {"space_group": "I-42m", "cell": {"a": 8.253, "c": 7.038}, "sites": [["Tl", "4c", 0, 0.5, 0], ["Cd", "2a", 0, 0, 0], ["Sn", "2b", 0, 0, 0.5], ["Se", "8i", 0.1704, 0.1704, 0.2661]]}}, "notes_on_the_results": {"notes": ["Relaxed Tl₂CdSnSe₄: space group I-42m, 8 atoms in the primitive cell, 27.91 Å³ per atom, 7.11 g/cm³", "Neighbours: Tl has 8 Se (4 at 3.39 and 4 at 3.49 Å) and 2 Tl at 3.43 Å. Cd has 4 Se at 2.69 Å [CdSe₄ tetrahedron, angles 95 to 117°]. Sn has 4 Se at 2.56 Å [SnSe₄ tetrahedron, angles 102 to 114°]. Se has 1 Sn at 2.56 Å, 1 Cd at 2.69 Å (Sn–Se–Cd 82°) and 4 Tl (2 at 3.39 and 2 at 3.49 Å). The shortest Cd–Sn distance is 3.43 Å.", "Formation energy: −0.447 eV per atom, from hcp Tl (space group P6_3/mmc), hcp Cd (space group P6_3/mmc), white Sn (space group I4_1/amd; MS2 puts this form 43 meV per atom lower than grey Sn) and trigonal Se (space group P3_121).", "Magnetism: no moments survive from a start with parallel spins.", "Band gap (MS2): 0.75 eV, direct, at the zone-boundary point k = (1, 0, 0). Spin–orbit coupling, which is left out, may narrow or close this gap. In our tests on 202 insulators with thallium, pooled over methods from PBE and r²SCAN to hybrids and G₀W₀, it took 0.15 eV off the gap in the median, and up to 1.0. Here k is in the reciprocal axes of the conventional cell."]}, "run_times": {"this_calculation": ["The learned potential PET-MAD, first guess at the structure, which DFT may not use (8 atoms): 13 s on 4 vCPUs (AMD EPYC).", "VASP, MS2 single point (8 atoms, 3×3×3 k-mesh, spin-polarised, light settings): 3.6 min on 4 vCPUs (AMD EPYC).", "The learned potential PET-OMat, finite-difference Hessian to precondition DFT's relaxation, 2 runs (8 atoms): 8 to 11 s each on 4 vCPUs.", "VASP, MS2 relaxation (8 atoms, 3×3×3 k-mesh, 3 steps): 5.5 min on 4 vCPUs (AMD EPYC).", "VASP, MS2 relaxation (8 atoms, 5×5×5 k-mesh, 3 steps): 4.7 min on 16 vCPUs (AMD EPYC).", "VASP, MS2 single point with band energies (8 atoms, 45 k-points, bands at 41 k-points): 7.9 min on 4 vCPUs (AMD EPYC).", "Together these used 2.4 vCPU-hours."]}}